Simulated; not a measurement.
{"formula": "MnNpBr5", "space_group": "C2/c", "property": "relaxed structure and formation energy", "method": {"name": "r²SCAN+U (U = 1.7 eV on Mn and 1 eV on Np)", "program": "dft", "known_error": "On 18 oxides and halides of Np and Pu in our tests, each left out of the fit of its elements' energies, it missed measured formation enthalpies by 0.04 eV per atom on average, but, partly against estimated enthalpies, it put some halides 0.05 to 0.27 too low."}, "notes": ["A learned potential took the relaxation's first steps, and DFT finished it. No distortion of lower symmetry was looked for, except any that an order of spins or orbitals brings, so the crystal may be unstable against one.", "The values with spin–orbit coupling rest on a further run, with no atom moved and the spins started along c. All the others leave it out.", "The hull is built from a list of measured and predicted phases of these elements, in the same method. Most of those were relaxed by a learned potential and then loosely by DFT, which in a few left the potential's cell as it was.", "The energies of the metals with a U, and of O₂, F₂ and Cl₂, each have a shift that is fitted to measured formation enthalpies.", "In our tests on halides, partly against estimated enthalpies, the method favoured trivalent Np too much, by up to 0.25 eV per atom, which bears on the energy above the hull.", "A label such as Br1 counts that element's sites, in the structure's order.", "The formation energy is relative to Mn's fitted energy, Np's fitted energy and solid Br₂.", "Our list of phases has no other structure of this formula, so none was compared.", "The moments on neptunium are the spins alone, without the orbital moment, which opposes the spin and is usually as large or larger. The real moments on neptunium, and their order, may be quite different, or they may vanish.", "Neptunium has no stable isotope, so this crystal is radioactive.", "The formation energy isn't corrected for spin–orbit coupling.", "In our tests on five chlorides and bromides, the gap in r²SCAN with a U was up to 1.5 eV too narrow.", "With spin–orbit coupling a gap in r²SCAN+U is usually too narrow, so it needn't be nearer the real one than the gap without.", "r²SCAN+U can choose the wrong magnetic order, or give one to a crystal that really has none."], "caution": "Some of these results are doubtful; see the notes after them.", "structure": {"cell": {"a": 11.271, "b": 10.155, "c": 10.876, "beta": 119.18}, "sites": [["Mn", "4e", 0, 0.1465, 0.25], ["Np", "4c", 0.25, 0.25, 0], ["Br", "4e", 0, 0.6744, 0.25], ["Br", "8f", 0.1166, 0.3065, 0.1649], ["Br", "8f", 0.1662, 0.0249, 0.4683]], "relaxed_in": "r²SCAN+U (U = 1.7 eV on Mn and 1 eV on Np)", "before_relaxation": {"source": "a calculated one from the Alexandria database", "space_group": "C2/c", "cell": {"a": 11.226, "b": 10.521, "c": 10.769, "beta": 119.26}, "sites": [["Mn", "4e", 0, 0.133, 0.25], ["Np", "4c", 0.25, 0.25, 0], ["Br", "4e", 0, 0.6763, 0.25], ["Br", "8f", 0.1164, 0.2901, 0.1673], ["Br", "8f", 0.1718, 0.0154, 0.4649]]}}, "values": {"formation_energy_eV_per_atom": -1.578, "energy_above_hull_meV_per_atom": 96, "band_gap_eV": 2.62, "gap_is_direct": false, "least_direct_gap_eV": 2.63, "density_g_per_cm3": 4.23, "volume_Å3_per_atom": 38.81, "magnetic_order": "ferromagnetic", "kind_of_order_is_decided_in_this_method": true, "net_moment_μB_per_formula_unit": 9.0, "band_gap_with_spin_orbit_eV": 2.47, "dimensions_of_bonding": 3, "is_polar": false, "nearest_neighbours_Å": {"Mn–Br": 2.52, "Np–Br": 2.9}, "neighbours": {"Mn": "4 Br (2 at 2.52 and 2 at 2.53 Å) [MnBr₄ tetrahedron, angles 100 to 121°]", "Np": "6 Br (2 at 2.90 and 4 at 2.91 Å) [NpBr₆ octahedron]", "Br1": "2 Np at 2.91 Å (149° apart)", "Br2": "1 Mn at 2.53 Å and 1 Np at 2.90 Å", "Br3": "1 Mn at 2.52 Å and 1 Np at 2.91 Å"}, "lowest_mixture_of_other_formulas": [{"formula": "NpBr3", "space_group": "P6_3/m", "share_of_atoms": 0.571, "formation_energy_eV_per_atom": -1.975, "structure_is_from": "the Materials Project"}, {"formula": "MnBr2", "space_group": "R-3m", "share_of_atoms": 0.429, "formation_energy_eV_per_atom": -1.272, "structure_is_from": "the Materials Project"}], "energy_above_that_mixture_meV_per_atom": 96}, "notes_on_the_results": {"notes": ["Through its 4 Br, Mn shares corners with 4 Np. Through its 6 Br, Np shares corners with 4 Mn and 2 Np (Np–Br–Np 149°).", "Occupations of the d and f shells' natural orbitals, out of 1 for each spin, with U = 1.7 eV on Mn and 1 eV on Np: Mn, majority 1.00 × 3, 0.99 × 2 and minority 0.07 × 2, 0.06, 0.03 × 2; Np, majority 1.00 × 4, 0.04 × 2, 0.01 and minority 0.03 × 3, 0.01 × 3, 0.00. These 5f orbitals are found without spin–orbit coupling, which would mix them, so the real states are combinations of them.", "The electrons with a U may settle in several states, and this is the lowest that a search found in this cell.", "The band gap is indirect, from Γ to the zone-boundary point k = (0, 1, 0). Both edges of the gap belong to the majority spin. The least direct gap within one spin lies at Γ. Here k is in the reciprocal axes of the conventional cell."]}, "run_times": {"relaxation_and_ground_state": ["The learned potential PET-OMat, first guess at the structure, which DFT may not use (14 atoms): 8 s on 4 vCPUs (AMD EPYC).", "r²SCAN+U single point, 13 runs (spin-polarised): from 36 s (14 atoms, 12 k-points, light settings) to 8.4 min (14 atoms, 3×3×3 k-mesh) on 4 vCPUs (Intel Xeon), summing to 28 min.", "r²SCAN+U single point, 3 runs (28 atoms, 6 k-points, spin-polarised, light settings): 40 to 72 s each on 16 vCPUs (Intel Xeon), summing to 2.8 min.", "r²SCAN+U search for the lowest filling of the orbitals, 2 runs (14 atoms, 9 k-points, spin-polarised, light settings): 99 s to 6.2 min each on 4 vCPUs (Intel Xeon).", "r²SCAN+U relaxation, with its SCF unconverged (14 atoms, 3×3×3 k-mesh, spin-polarised, 2 steps): 3.7 min on 16 vCPUs (Intel Xeon).", "r²SCAN+U relaxation, 5 runs (spin-polarised): from 3.0 min (14 atoms, 75 k-points, 2 steps) to 20 min (14 atoms, 3×3×3 k-mesh, 13 steps) on 16 vCPUs (Intel Xeon), summing to 38 min.", "r²SCAN+U single point with band energies, 3 runs (14 atoms, spin-polarised): from 43 s (12 k-points, bands at 15 k-points) to 57 s (72 k-points, bands at 62 k-points) on 16 vCPUs (Intel Xeon), summing to 2.6 min.", "r²SCAN+U+SOC single point with band energies, 2 runs (14 atoms, 12 k-points): 3.0 min (bands at 15 k-points) and 8.3 min (with a search for the band edges over many further k-points) on 16 vCPUs.", "Together these used 18 vCPU-hours."]}}